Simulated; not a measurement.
{"formula": "PrBiCu2O2Se2", "space_group": "P4mm", "property": "electric field gradients and quadrupole couplings", "method": {"name": "r²SCAN", "program": "our DFT code", "known_error": "In our tests on 74 crystals, 83 quadrupole couplings of various elements lay typically 10% from the measured ones, and within 25% four times in five, though small ones can be far off."}, "notes": ["The gradients are for atoms at rest. Vzz is the tensor's principal value of largest size. A coupling is the size of eQVzz/h, for the isotope's tabulated quadrupole moment Q (Stone, IAEA, INDC(NDS)-0833, 2021, and for Bi arXiv:2503.19488). A site's number counts its element's sites in the structure's order. The gradients are calculated with harder PAW data than usual, which can change the gradients at elements other than Bi by about a tenth.", "Spin–orbit coupling is left out, which can move the gradients at and beside Bi. In our tests it moved some heavy elements' by next to nothing, and Bi's in Bi₂Se₃ by over half.", "Any hyperfine field from the 4f moments of Pr is left out.", "The remaining notes are on the crystal's structure and ground state.", "Pr is calculated as trivalent, with its 4f electrons held in the core, so their moment and levels are left out. Its PAW file is pslibrary's, regenerated with an added f projector that was set by agreement with VASP.", "Pr's filled 4f level can really lie above the anions' bands, and narrow the gap greatly.", "The ground state's band edges weren't searched for again with spin–orbit coupling, so its gap with that may be too wide. The ground state's two gaps alone don't show whether spin–orbit coupling has inverted the bands.", "r²SCAN puts Cu's and Ag's filled d levels too high, so such a compound's gap is typically 0.6 to 1.1 eV too narrow, and can close.", "With spin–orbit coupling a gap in r²SCAN is usually too narrow, unless the bands are inverted, so it needn't be nearer the real one than the gap without.", "The ground state's values with spin–orbit coupling are our DFT code's without it, plus the changes that VASP finds in r²SCAN, since our DFT code can't add it with our PAW files that hold 4f electrons in the core."], "caution": "Some of these results are doubtful; see the notes after them.", "structure": {"cell": {"a": 3.973, "c": 8.911}, "sites": [["Pr", "1a", 0, 0, 0], ["Bi", "1b", 0.5, 0.5, 0.2786], ["Cu", "2c", 0.5, 0, 0.6496], ["O", "2c", 0.5, 0, 0.1487], ["Se", "1a", 0, 0, 0.4852], ["Se", "1b", 0.5, 0.5, 0.8264]], "relaxed_in": "r²SCAN", "starting_structure": "a calculated one from the Open Quantum Materials Database"}, "values": {"sites": {"Pr": {"Vzz_1e21_V_per_m2": null}, "Bi": {"Vzz_1e21_V_per_m2": -14.4, "asymmetry": 0.0, "Vzz_axis": "along c", "isotope": "209Bi", "quadrupole_coupling_size_MHz": 147, "highest_NQR_line_MHz": 24.4}, "Cu": {"Vzz_1e21_V_per_m2": 1.22, "asymmetry": 0.92, "isotope": "63Cu", "quadrupole_coupling_size_MHz": 6.48, "highest_NQR_line_MHz": 3.66}, "O": {"Vzz_1e21_V_per_m2": -5.01, "asymmetry": 0.97, "isotope": "17O", "quadrupole_coupling_size_MHz": 3.1, "highest_NQR_line_MHz": 0.824}, "Se1": {"Vzz_1e21_V_per_m2": 2.24, "asymmetry": 0.0}, "Se2": {"Vzz_1e21_V_per_m2": 0.77, "asymmetry": 0.0}}}, "ground_state": {"method": "r²SCAN", "program": "our DFT code", "energy_above_hull_meV_per_atom": 0, "magnetic_order_without_4f_moments": "none"}, "notes_on_the_results": {"notes": ["In 10²¹ V/m², Vzz comes out as +3.77 (asymmetry 0.00) at Pr. That isn't given as a value, since the 4f electrons are frozen as a round shell, which leaves out their own gradient.", "By Löwdin's projections, Bi's p orbital along the axis of Vzz holds 0.64 electrons, and the two across it 0.56 each on average. These counts move charge from anions to cations, so they compare only between sites with like neighbours, and to about 0.03 electron. In our tests an imbalance of under 0.2 electron followed the gradient poorly.", "Where the asymmetry is near 1, Vzz's sign and axis say little."]}, "run_times": {"this_property": ["Our DFT code, r²SCAN single point with electric field gradients (8 atoms, 294 k-points, 800 eV cutoff): 30 s on 4 vCPUs (Intel Xeon).", "Our DFT code, r²SCAN single point (8 atoms, 294 k-points): 24 s on 4 vCPUs (Intel Xeon).", "Together these used 3.6 vCPU-minutes."]}}